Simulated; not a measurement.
{"formula": "H6Si2O", "space_group": "P2_12_12_1", "property": "effective masses", "method": {"name": "r²SCAN+rVV10 without spin–orbit coupling or phonons, as the bare bands' conductivity masses, averaged over each edge's carriers at 300 K", "program": "The DFT code and BoltzTraP2 26.3.1"}, "notes": ["A carrier's mass is the harmonic mean over directions.", "The distance to the next band is the least at one k-point, among the states within 0.1 eV of the edge.", "Coordinates of k are in the reciprocal axes of the conventional cell.", "The remaining notes are on the crystal's structure and ground state.", "In a crystal of molecules, the gap in r²SCAN+rVV10 was typically 35 to 45% narrower than by G₀W₀ in our tests."], "caution": "Some of these results are doubtful; see the notes after them.", "structure": {"cell": {"a": 4.499, "b": 7.551, "c": 12.45}, "sites": [["H", "4a", 0.0911, 0.2103, 0.3429], ["H", "4a", 0.0382, 0.1542, 0.5611], ["H", "4a", 0.0594, -0.013, 0.963], ["H", "4a", -0.0019, 0.8466, 0.5082], ["H", "4a", 0.2109, 0.4004, 0.1907], ["H", "4a", 0.2846, 0.7718, 0.2919], ["Si", "4a", 0.0369, 0.2451, 0.2275], ["Si", "4a", 0.2054, 0.9874, 0.5449], ["O", "4a", 0.1463, 0.0692, 0.1601]], "relaxed_in": "r²SCAN+rVV10", "starting_structure": "a measured one from the Crystallography Open Database"}, "values": {"electron_mass_mₑ": 0.88, "electron_masses_by_direction_mₑ": {"along c": 0.77, "along b": 0.79, "along a": 1.2}, "electron_density_of_states_mass_mₑ": 2.2, "effective_density_of_conduction_states_at_300_K_per_cm3": 8.2e+19, "conduction_bottom_at": "near k = (0.22, 0, 0.33)", "distance_to_the_next_conduction_band_eV": 0.0, "hole_mass_mₑ": 5.6, "hole_masses_by_direction_mₑ": {"along a": 2.7, "along b": 9.3, "along c": 17}, "hole_density_of_states_mass_mₑ": 7.7, "effective_density_of_valence_states_at_300_K_per_cm3": 5.3e+20, "valence_top_at": "Γ", "distance_to_the_next_valence_band_eV": 0.0}, "ground_state": {"method": "r²SCAN+rVV10", "program": "dft", "energy_above_hull_meV_per_atom": 53, "magnetic_order": "none"}, "notes_on_the_results": {"notes": ["The remaining notes are on the crystal's structure and ground state.", "Its volume ends 10% smaller than in the measured structure from which it began. The calculation leaves out thermal and zero-point expansion."], "on_the_method": {"known_error": "We have no test on crystals of molecules or on bands as narrow as its holes', whose masses depend strongly on the functional, and whose real carriers often hop as small polarons."}}, "run_times": {"this_property": ["r²SCAN+rVV10 single point with band energies, 7 runs (36 atoms, 30 k-points): from 7 s (bands at 2 k-points) to 32 s (bands at 320 k-points) on 16 vCPUs (AMD EPYC), summing to 2.4 min.", "BoltzTraP2, band interpolation and Boltzmann transport (36 atoms, 8 bands, 615 irreducible k-points): 11 s on 4 vCPUs (AMD EPYC).", "Together these used 39 vCPU-minutes."]}}